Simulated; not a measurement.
{"formula": "Tl3VCl7", "space_group": "Cm", "property": "effective masses", "method": {"name": "r²SCAN+U+rVV10 without spin–orbit coupling or phonons, as the bare bands' conductivity masses, averaged over each edge's carriers at 300 K", "program": "The DFT code and BoltzTraP2 26.3.1", "known_error": "We have no test on magnets, whose masses depend strongly on the functional and the U."}, "notes": ["A carrier's mass is the harmonic mean over directions.", "The distance to the next band is the least at one k-point, among the states within 0.1 eV of the edge.", "A density-of-states mass is that of one band with both spins which would hold as many carriers.", "Spin–orbit coupling on its heavy atoms can change the masses markedly.", "The moments are held in their order, which a real crystal may have lost at 300 K. Another order, even of nearly the same energy, can halve or double a heavy mass.", "These masses can depend strongly on the U, and with the same U two codes differed by a quarter in one of our tests. Real carriers in such a crystal may hop as small polarons, which are left out.", "Coordinates of k are in the reciprocal axes of the conventional cell.", "The remaining notes are on the crystal's structure and ground state.", "In our tests on five chlorides and bromides, the gap in r²SCAN with a U was up to 1.5 eV too narrow.", "r²SCAN+U+rVV10 can choose the wrong magnetic order, or give one to a crystal that really has none.", "A U can give moments to a compound with one d electron that really has none, as it does the metal SrVO₃, and VO₂, whose ions really pair."], "caution": "Some of these results are doubtful; see the notes after them.", "values": {"electron_mass_mₑ": 1.9, "electron_masses_by_direction_mₑ": {"along c": 0.72, "along b": 12, "normal to the bc plane": 14}, "electron_density_of_states_mass_mₑ": 2.7, "effective_density_of_conduction_states_at_300_K_per_cm3": 1.1e+20, "conduction_bottom_at": "Γ", "distance_to_the_next_conduction_band_of_its_spin_eV": 0.11, "distance_to_the_conduction_bottom_of_the_other_spin_eV": 1.17, "hole_mass_mₑ": 1.3, "hole_masses_by_direction_mₑ": {"along c": 0.51, "along b": 3.9, "normal to the bc plane": 12}, "hole_density_of_states_mass_mₑ": 2.7, "effective_density_of_valence_states_at_300_K_per_cm3": 1.1e+20, "valence_top_at": "near k = (0, 0.67, 0)", "distance_to_the_next_valence_band_of_its_spin_eV": 0.1, "distance_to_the_valence_top_of_the_other_spin_eV": 0.05}, "structure": {"cell": {"a": 9.411, "b": 9.798, "c": 7.163, "beta": 112.07}, "sites": [["Tl", "2a", 0, 0, 0], ["Tl", "4b", 0.0323, 0.2546, 0.4339], ["V", "2a", 0.5214, 0, -0.0753], ["Cl", "2a", 0.381, 0, 0.1234], ["Cl", "2a", 0.6612, 0, 0.7149], ["Cl", "2a", 0.9927, 0, 0.6093], ["Cl", "4b", 0.1877, 0.3306, 0.1173], ["Cl", "4b", 0.3682, 0.1728, 0.7252]], "relaxed_in": "r²SCAN+U+rVV10 (U = 1 eV on V)", "starting_structure": "a calculated one from the Alexandria database"}, "ground_state": {"method": "r²SCAN+U+rVV10", "program": "dft", "energy_above_hull_meV_per_atom": 83, "magnetic_order": "ferromagnetic"}, "notes_on_the_results": {"notes": ["HSE06 puts the valence top near k = (0.61, 0, 0.01), so the holes' masses may differ from these.", "The gap of these bands, 0.54 eV, is well under HSE06's, 1.27, but HSE06 can overstate the gaps of such compounds, so either may be the nearer.", "The real crystal may be a metal, without these band edges.", "The remaining notes are on the crystal's structure and ground state.", "The crystal's relaxation moved far from the starting structure."]}, "run_times": {"this_property": ["r²SCAN+U+rVV10 single point with band energies, 6 runs (11 atoms, 144 k-points, spin-polarised): from 30 s (bands at 1 k-point) to 97 s (bands at 269 k-points) on 16 vCPUs, summing to 5.6 min.", "BoltzTraP2, band interpolation and Boltzmann transport (11 atoms, 7 bands, 578 irreducible k-points): 6 s on 4 vCPUs (Intel Xeon).", "Together these used 90 vCPU-minutes."]}}